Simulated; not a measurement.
{"formula": "Cr2NiRh2", "space_group": "C2/m", "property": "Bader charges", "method": {"name": "r²SCAN, with Bader's analysis of the density", "program": "our DFT code", "known_error": "In our tests on over 100 crystals, our DFT code's and VASP's mean charges of an element differed by 0.01 e in the median, and by about 0.3 e at most, in perchlorates, where our DFT code's match a calculation with all the electrons."}, "notes": ["A Bader charge is not an oxidation state: in a salt it's usually smaller, and in an alloy it also counts how the atoms share the space.", "Our own script averages the atoms' charges, and gives any maximum of the density on a bond between two like atoms of a non-metal or metalloid to those atoms.", "Electrons between the atoms, as in an electride, count as an atom's unless the density has a maximum there.", "The remaining notes are on the crystal's structure and ground state.", "r²SCAN puts the magnetic metals Cr, Fe and Co too low in energy beside many of their compounds, so one that has been made can seem unstable, most of all where that element is among its competing phases.", "r²SCAN can give a metal moments that are too large, or that the real one lacks, and can choose the wrong order.", "r²SCAN's large moments on Cr made several metals' volumes over 5% too large in our tests."], "structure": {"cell": {"a": 8.262, "b": 3.73, "c": 5.873, "beta": 134.45}, "sites": [["Cr", "4i", 0.2059, 0, 0.612], ["Ni", "2a", 0, 0, 0], ["Rh", "4i", 0.4061, 0, 0.2003]], "relaxed_in": "r²SCAN", "starting_structure": "a calculated one from the Alexandria database"}, "values": {"mean_charges_e": {"Cr": 0.79, "Ni": -0.21, "Rh": -0.68}, "mean_basin_volumes_Å3": {"Cr": 10.3, "Ni": 11.9, "Rh": 16.0}}, "ground_state": {"method": "r²SCAN", "program": "our DFT code", "energy_above_hull_meV_per_atom": 87, "magnetic_order": "antiferromagnetic"}, "run_times": {"this_property": ["Our DFT code, r²SCAN single point with Bader charges (5 atoms, 1,296 k-points, spin-polarised): 99 s on 16 vCPUs (Intel Xeon)."]}}